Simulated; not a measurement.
{"formula": "Nb2Co2Pt", "space_group": "P4/mbm", "property": "electric field gradients and quadrupole couplings", "method": {"name": "r²SCAN", "program": "dft", "known_error": "These runs use the DFT code's usual PAW data, as the ground state did."}, "notes": ["The gradients are for atoms at rest. Vzz is the tensor's principal value of largest size. A coupling is the size of eQVzz/h, for the isotope's tabulated quadrupole moment Q (Stone, IAEA, INDC(NDS)-0833, 2021).", "Spin–orbit coupling is left out, which can move the gradients at and beside Pt. In our tests it moved some heavy elements' by next to nothing, and Bi's in Bi₂Se₃ by over half.", "We haven't compared a gradient at Pt with measurement, so the known error doesn't cover it.", "The gradients are those of the magnetic state, whose order, uneven filling of the orbitals or slight distortion can give a site a gradient or an asymmetry that the structure's symmetry forbids. Where it makes a site's atoms differ, the largest is given. An NQR line leaves out the hyperfine field of that order, which would split it.", "The remaining notes are on the crystal's structure and ground state.", "r²SCAN puts the magnetic metals Cr, Fe and Co too low in energy beside many of their compounds, so one that has been made can seem unstable, most of all where that element is among its competing phases.", "r²SCAN can give a metal moments that are too large, or that the real one lacks, and can choose the wrong order."], "caution": "Some of these results are doubtful; see the notes after them.", "structure": {"cell": {"a": 6.866, "c": 3}, "sites": [["Nb", "4g", 0.1726, 0.6726, 0], ["Co", "4h", 0.3713, 0.8713, 0.5], ["Pt", "2b", 0, 0, 0.5]], "relaxed_in": "r²SCAN", "starting_structure": "a calculated one from the Open Quantum Materials Database"}, "values": {"sites": {"Nb": {"Vzz_1e21_V_per_m2": -3.31, "asymmetry": 0.74, "isotope": "93Nb", "quadrupole_coupling_size_MHz": 25.6, "highest_NQR_line_MHz": 4.08}, "Co": {"Vzz_1e21_V_per_m2": 7.71, "asymmetry": 0.13, "isotope": "59Co", "quadrupole_coupling_size_MHz": 78.3, "highest_NQR_line_MHz": 16.7}, "Pt": {"Vzz_1e21_V_per_m2": 16.3, "asymmetry": 0.0, "Vzz_axis": "along c (towards a neighbouring Pt)"}}}, "ground_state": {"method": "r²SCAN", "program": "dft", "energy_above_hull_meV_per_atom": 21, "magnetic_order": "antiferromagnetic"}, "notes_on_the_results": {"notes": ["By Löwdin's projections in the DFT code, Pt's d orbitals hold 8.88 electrons, and dxy + dx²−y² − (dxz + dyz)/2 − dz² is −0.07, with z along the axis of Vzz. These counts move charge from anions to cations, so they compare only between sites with like neighbours, and to about 0.03 electron. A positive imbalance makes Vzz more positive, but uneven p orbitals, which aren't counted, often outweigh it.", "The gradient at Pt is what is left of large parts that cancel.", "At Nb and Co, a coarser mesh of k-points may change the gradient by up to a quarter, or by 0.04 × 10²¹ V/m² where it is small."]}, "run_times": {"this_property": ["r²SCAN single point with electric field gradients (10 atoms, 2,754 k-points, spin-polarised): 84 s on 16 vCPUs (Intel Xeon).", "r²SCAN single point with electric field gradients on a coarser k-mesh as a check (10 atoms, 1,300 k-points, spin-polarised): 5.5 min on 4 vCPUs (Intel Xeon).", "r²SCAN single point (10 atoms, 600 k-points, spin-polarised): 46 s on 16 vCPUs (AMD EPYC).", "Together these used 57 vCPU-minutes."]}}